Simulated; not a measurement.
{"formula": "CrN", "space_group": "Fm-3m", "property": "the optical frequencies, with the atoms that move in each", "method": {"name": "lattice dynamics at Γ, starting from the crystal as relaxed in SCAN", "program": "VASP 6.6.1", "run_in": "SCAN", "as_run": ["VASP calculated the vibrations at Γ from displacements in SCAN, for the relaxed crystal, in its magnetic order and averaged over that order's domains."], "in_general": "The harmonic frequencies at the zone centre of the primitive cell are calculated in the ground state's own method and magnetic order, for a metal or an insulator. They leave out the longitudinal shift, anharmonicity and the rest of the zone, so they can't show that a crystal is stable. Against 15 or more crystals' measurements, r²SCAN's and HSE06's highest frequency was typically 2 or 3% off, more if soft. Our DFT code gives the force constants, or VASP the forces on displaced atoms, from which our own scripts take them. The scripts impose the crystal's symmetry and the acoustic sum rule, and find the modes."}, "notes": ["VASP calculated the vibrations at Γ from displacements in SCAN, for the relaxed crystal, in its magnetic order and averaged over that order's domains."], "structure": {"cell": {"a": 4.139}, "sites": [["Cr", "4a", 0, 0, 0], ["N", "4b", 0.5, 0.5, 0.5]], "relaxed_in": "SCAN", "starting_structure": "a measured one from the Crystallography Open Database"}, "values": {"lowest_optical_vibration_at_Γ_in_cm⁻¹": 418, "highest_vibration_at_Γ_without_the_longitudinal_shift_in_cm⁻¹": 418}, "notes_on_the_results": {"notes": ["Optical vibrations at Γ in cm⁻¹: 418 (×3). Its kinetic energy is 79% N and 21% Cr. In a polar crystal these are the transverse frequencies.", "Each element's frequency in cm⁻¹, if one of its atoms moved in every primitive cell, all in step, with the other atoms held, as a root mean square over sites and directions: Cr 193 and N 371. That leaves out the forces between an atom and its own copies, the nearest 2.9 Å away, so an atom that moved alone could be far faster. The root mean square of all the frequencies at Γ, with the three acoustic ones as zero, is 296 cm⁻¹."]}, "run_times": {"this_calculation": ["VASP, SCAN forces in one displaced cell for Γ phonons, 8 runs (8 atoms, 320 k-points, spin-polarised): 3.3 to 8.3 min each on 16 vCPUs, summing to 41 min."]}}